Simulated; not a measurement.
{"formula": "Li2BaBr4", "space_group": "I-42d", "property": "Bader charges", "method": {"name": "r²SCAN+rVV10, with Bader's analysis of the density", "program": "our DFT code", "known_error": "In our tests on over 100 crystals, our DFT code's and VASP's mean charges of an element differed by 0.01 e in the median, and by about 0.3 e at most, in perchlorates, where our DFT code's match a calculation with all the electrons."}, "notes": ["A Bader charge is not an oxidation state: in a salt it's usually smaller, and in an alloy it also counts how the atoms share the space.", "Our own script averages the atoms' charges, and gives any maximum of the density on a bond between two like atoms of a non-metal or metalloid to those atoms.", "The remaining notes are on the crystal's structure and ground state.", "The gap of a halide in r²SCAN+rVV10 is typically 25 to 35% too narrow, by our tests."], "structure": {"cell": {"a": 10.044, "c": 8.207}, "sites": [["Li", "8d", 0.4385, 0.25, 0.125], ["Ba", "4a", 0, 0, 0], ["Br", "16e", 0.0375, 0.6926, 0.9069]], "relaxed_in": "r²SCAN+rVV10", "starting_structure": "a calculated one from the Alexandria database"}, "values": {"mean_charges_e": {"Li": 0.9, "Ba": 1.57, "Br": -0.84}, "mean_basin_volumes_Å3": {"Li": 4.0, "Ba": 26.9, "Br": 42.5}}, "ground_state": {"method": "r²SCAN+rVV10", "program": "our DFT code", "energy_above_hull_meV_per_atom": 54, "magnetic_order": "none"}, "run_times": {"this_property": ["Our DFT code, r²SCAN+rVV10 single point with Bader charges (14 atoms, 5×5×5 k-mesh): 36 s on 4 vCPUs (Intel Xeon)."]}}